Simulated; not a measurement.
{"formula": "HfMoMn", "space_group": "Imma", "property": "altermagnetism and spin splitting", "method": {"name": "r²SCAN", "program": "dft", "known_error": "Its classing of a given order agreed with a second analysis for all 137 antiferromagnets in our tests, so it is as sure as the calculated order and structure."}, "notes": ["The values leave out spin–orbit coupling.", "The remaining notes are on the crystal's structure and ground state.", "r²SCAN can give a metal moments that are too large, or that the real one lacks, and can choose the wrong order."], "values": {"is_altermagnet": false, "largest_spin_moment_within_a_sphere_μB": 2.53, "best_other_order_less_best_altermagnet_meV_per_magnetic_atom": -184}, "structure": {"cell": {"a": 5.11, "b": 5.253, "c": 7.373}, "sites": [["Hf", "4e", 0, 0.25, 0.6255], ["Mo", "4c", 0.25, 0.25, 0.25], ["Mn", "4a", 0, 0, 0]], "relaxed_in": "r²SCAN", "starting_structure": "a calculated one, made by putting other elements into a structure from the Materials Project or the Crystallography Open Database and relaxing it with the learned potential PET-OMat"}, "ground_state": {"method": "r²SCAN", "program": "dft", "energy_above_hull_meV_per_atom": 44, "magnetic_order": "antiferromagnetic"}, "notes_on_the_results": {"notes": ["In the calculated order, spins are parallel out to 2.63 Å, and opposed in all of the Mn–Mn pairs at 4.49 Å and in none at 5.11 Å. The real crystal's pattern can be another.", "It isn't an altermagnet, since a translation takes one spin's atoms to the other's, which makes the two spins' bands the same at every k-point. Of the orders that were searched, the best altermagnet lies 184 meV per Mn higher. That compares the best order of each sort on the structure and k-points of the search's rougher runs, and so leaves out what each gains by relaxing."]}}